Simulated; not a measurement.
{"formula": "FeGa3", "space_group": "P4_2/mnm", "property": "shifts of the vibrations at Γ with pressure", "method": {"name": "harmonic modes at Γ, from force constants by perturbation theory in r²SCAN, in cells with 2% less and more volume, with the shape and atoms relaxed", "program": "The DFT code, with our own scripts for the modes and their slopes", "known_error": "In our tests on 14 insulators without moments, half of 62 measured slopes, all under 10 cm⁻¹ per GPa, were met within 0.4, and nine in ten within 1.1."}, "notes": ["A Grüneisen parameter is −d ln ν/d ln V, and a slope is that times the frequency over the bulk modulus, both at zero pressure and 0 K.", "In our tests, two codes' Grüneisen parameters differed by up to 0.15 for lines above 170 cm⁻¹, and mostly by up to 0.4 for those from 90 to 150, and none under 90 was compared. For a line near 90 cm⁻¹ that pressure softens fast, they were −5.9 and −4.4.", "Polar modes are taken at their transverse frequencies.", "The remaining notes are on the crystal's structure and ground state.", "In an intermetallic compound, boride, carbide or silicide of a transition metal, the gap in r²SCAN can be too wide as well as too narrow."], "structure": {"cell": {"a": 6.185, "c": 6.495}, "sites": [["Fe", "4f", 0.157, 0.157, 0], ["Ga", "4c", 0, 0.5, 0], ["Ga", "8j", 0.3447, 0.3447, 0.2637]], "relaxed_in": "r²SCAN", "starting_structure": "a measured one from the Crystallography Open Database"}, "values": {"highest_mode_slope_cm-1_per_GPa": 4.6, "highest_mode_gruneisen_parameter": 1.57, "least_gruneisen_parameter_of_modes_from_50_cm-1": -0.7, "modes": [{"frequency_cm-1": 67, "symmetry": "B2u", "allowed_in": "neither Raman nor infrared", "gruneisen_parameter": 0.6, "slope_cm-1_per_GPa": 0.3, "kinetic_energy_and_motion": "Ga 100%"}, {"frequency_cm-1": 79, "symmetry": "Eu", "allowed_in": "infrared", "gruneisen_parameter": -0.7, "slope_cm-1_per_GPa": -0.5, "kinetic_energy_and_motion": "Ga 100%"}, {"frequency_cm-1": 88, "symmetry": "A1u", "allowed_in": "neither Raman nor infrared", "gruneisen_parameter": 0.9, "slope_cm-1_per_GPa": 0.7, "kinetic_energy_and_motion": "Ga 100%"}, {"frequency_cm-1": 90, "symmetry": "Eg", "allowed_in": "Raman", "gruneisen_parameter": 0.0, "slope_cm-1_per_GPa": 0.0, "kinetic_energy_and_motion": "Ga 100%"}, {"frequency_cm-1": 107, "symmetry": "A2u", "allowed_in": "infrared", "gruneisen_parameter": 0.6, "slope_cm-1_per_GPa": 0.5, "kinetic_energy_and_motion": "Ga 91%"}, {"frequency_cm-1": 112, "symmetry": "B1u", "allowed_in": "neither Raman nor infrared", "gruneisen_parameter": 0.7, "slope_cm-1_per_GPa": 0.6, "kinetic_energy_and_motion": "Ga 100%"}, {"frequency_cm-1": 118, "symmetry": "Eu", "allowed_in": "infrared", "gruneisen_parameter": 1.2, "slope_cm-1_per_GPa": 1.3, "kinetic_energy_and_motion": "Ga 95%"}, {"frequency_cm-1": 119, "symmetry": "A1u", "allowed_in": "neither Raman nor infrared", "gruneisen_parameter": 1.8, "slope_cm-1_per_GPa": 1.8, "kinetic_energy_and_motion": "Ga 100%"}, {"frequency_cm-1": 131, "symmetry": "B1g", "allowed_in": "Raman", "gruneisen_parameter": 1.5, "slope_cm-1_per_GPa": 1.7, "kinetic_energy_and_motion": "Ga 98%"}, {"frequency_cm-1": 143, "symmetry": "Eg", "allowed_in": "Raman", "gruneisen_parameter": 1.3, "slope_cm-1_per_GPa": 1.6, "kinetic_energy_and_motion": "Ga 99%"}, {"frequency_cm-1": 146, "symmetry": "B1u", "allowed_in": "neither Raman nor infrared", "gruneisen_parameter": 1.3, "slope_cm-1_per_GPa": 1.7, "kinetic_energy_and_motion": "Ga 99%"}, {"frequency_cm-1": 153, "symmetry": "A1g", "allowed_in": "Raman", "gruneisen_parameter": 0.9, "slope_cm-1_per_GPa": 1.2, "kinetic_energy_and_motion": "Ga 96%"}, {"frequency_cm-1": 153, "symmetry": "A2g", "allowed_in": "neither Raman nor infrared", "gruneisen_parameter": 1.6, "slope_cm-1_per_GPa": 2.0, "kinetic_energy_and_motion": "Ga 100%"}, {"frequency_cm-1": 166, "symmetry": "Eu", "allowed_in": "infrared", "gruneisen_parameter": 1.4, "slope_cm-1_per_GPa": 2.1, "kinetic_energy_and_motion": "Ga 92%"}, {"frequency_cm-1": 169, "symmetry": "B2g", "allowed_in": "Raman", "gruneisen_parameter": 0.9, "slope_cm-1_per_GPa": 1.3, "kinetic_energy_and_motion": "Ga 100%"}, {"frequency_cm-1": 170, "symmetry": "A2u", "allowed_in": "infrared", "gruneisen_parameter": 0.58, "slope_cm-1_per_GPa": 0.8, "kinetic_energy_and_motion": "Ga 85%, Fe 15%"}, {"frequency_cm-1": 173, "symmetry": "Eg", "allowed_in": "Raman", "gruneisen_parameter": 1.75, "slope_cm-1_per_GPa": 2.6, "kinetic_energy_and_motion": "Ga 73%, Fe 27%"}, {"frequency_cm-1": 174, "symmetry": "Eu", "allowed_in": "infrared", "gruneisen_parameter": 0.88, "slope_cm-1_per_GPa": 1.3, "kinetic_energy_and_motion": "Ga 83%, Fe 17%"}, {"frequency_cm-1": 189, "symmetry": "A1g", "allowed_in": "Raman", "gruneisen_parameter": 1.03, "slope_cm-1_per_GPa": 1.7, "kinetic_energy_and_motion": "Ga 80%, Fe 20%"}, {"frequency_cm-1": 189, "symmetry": "B2u", "allowed_in": "neither Raman nor infrared", "gruneisen_parameter": 1.53, "slope_cm-1_per_GPa": 2.5, "kinetic_energy_and_motion": "Ga 100%"}, {"frequency_cm-1": 212, "symmetry": "Eu", "allowed_in": "infrared", "gruneisen_parameter": 1.53, "slope_cm-1_per_GPa": 2.8, "kinetic_energy_and_motion": "Ga 86%"}, {"frequency_cm-1": 230, "symmetry": "B1u", "allowed_in": "neither Raman nor infrared", "gruneisen_parameter": 1.87, "slope_cm-1_per_GPa": 3.7, "kinetic_energy_and_motion": "Ga 100%"}, {"frequency_cm-1": 240, "symmetry": "Eu", "allowed_in": "infrared", "gruneisen_parameter": 1.72, "slope_cm-1_per_GPa": 3.5, "kinetic_energy_and_motion": "Ga 72%, Fe 28%"}, {"frequency_cm-1": 250, "symmetry": "B2g", "allowed_in": "Raman", "gruneisen_parameter": 1.77, "slope_cm-1_per_GPa": 3.8, "kinetic_energy_and_motion": "Ga 99%"}, {"frequency_cm-1": 270, "symmetry": "Eg", "allowed_in": "Raman", "gruneisen_parameter": 2.06, "slope_cm-1_per_GPa": 4.8, "kinetic_energy_and_motion": "Fe 72%, Ga 28%"}, {"frequency_cm-1": 280, "symmetry": "B1g", "allowed_in": "Raman", "gruneisen_parameter": 1.51, "slope_cm-1_per_GPa": 3.6, "kinetic_energy_and_motion": "Fe 98%"}, {"frequency_cm-1": 294, "symmetry": "B1u", "allowed_in": "neither Raman nor infrared", "gruneisen_parameter": 1.44, "slope_cm-1_per_GPa": 3.6, "kinetic_energy_and_motion": "Fe 99%"}, {"frequency_cm-1": 294, "symmetry": "Eu", "allowed_in": "infrared", "gruneisen_parameter": 1.71, "slope_cm-1_per_GPa": 4.3, "kinetic_energy_and_motion": "Ga 56%, Fe 44%"}, {"frequency_cm-1": 299, "symmetry": "A2g", "allowed_in": "neither Raman nor infrared", "gruneisen_parameter": 1.4, "slope_cm-1_per_GPa": 3.6, "kinetic_energy_and_motion": "Fe 100%"}, {"frequency_cm-1": 309, "symmetry": "A2u", "allowed_in": "infrared", "gruneisen_parameter": 2.03, "slope_cm-1_per_GPa": 5.3, "kinetic_energy_and_motion": "Fe 54%, Ga 46%"}, {"frequency_cm-1": 336, "symmetry": "B2g", "allowed_in": "Raman", "gruneisen_parameter": 1.61, "slope_cm-1_per_GPa": 4.6, "kinetic_energy_and_motion": "Fe 99%"}, {"frequency_cm-1": 337, "symmetry": "A1g", "allowed_in": "Raman", "gruneisen_parameter": 1.95, "slope_cm-1_per_GPa": 5.6, "kinetic_energy_and_motion": "Fe 76%, Ga 24%"}, {"frequency_cm-1": 346, "symmetry": "Eu", "allowed_in": "infrared", "gruneisen_parameter": 1.57, "slope_cm-1_per_GPa": 4.6, "kinetic_energy_and_motion": "Fe 62%, Ga 38%"}], "bulk_modulus_GPa": 117, "percent_change_of_axes_for_1_percent_of_volume": {"a": 0.28, "c": 0.43}}, "measured": ["The measured highest infrared-active phonon that isn't an LO mode is 332 cm⁻¹, at 300 K, by infrared reflectance, on a single crystal (Martin et al., arXiv:2302.12137, 2023).", "A measured frequency includes anharmonicity, which a harmonic one leaves out, and a mode that the measurement doesn't see can lie higher."], "ground_state": {"method": "r²SCAN", "program": "dft", "energy_above_hull_meV_per_atom": 0, "magnetic_order": "none"}, "notes_on_the_results": {"notes": ["A separate calculation of its harmonic spectrum, by frozen waves, found no imaginary mode at its own wavevectors."]}, "run_times": {"this_property": ["r²SCAN relaxation in a fixed cell, 5 runs (16 atoms, 150 k-points): from 7 s (1 step) to 16 s (2 steps) on 16 vCPUs (AMD EPYC), summing to 60 s.", "r²SCAN DFPT Γ-point phonons with their ground state, 3 runs (16 atoms, 5×5×5 k-mesh): 74 to 80 s each on 16 vCPUs (AMD EPYC), summing to 3.8 min.", "Together these used 77 vCPU-minutes."]}}